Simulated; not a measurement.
{"material": "amorphous SiO₂/largely crystalline HfO₂ with an oxide layer of 50% Al and 50% Ta", "family": "dipole layers between amorphous silica and largely crystalline hafnia", "design": {"dopant": "Ta", "codopant": "Al", "share": 50}, "added_cations_1e14_per_cm2": {"Al": 3.63, "Ta": 3.63}, "method": "Learned potentials made this structure. NEP89 quenched the two films, and PET-MAD relaxed them, and then, with every mass set to 25 u, melted the middle of the stack at 5000 K, held it at 3200 K for 4.5 ps, cooled it to 1400 K in 9 ps and then to 100 K, and relaxed it. r²SCAN at 500 eV (PAW, Γ point, dipole correction) then relaxed it for up to 12 steps, towards 0.12 eV/Å. Atoms tagged 0 stayed where the potentials put them, and those tagged 2 moved as one body. The undoped stacks' and crystalline oxides' values were calculated beforehand in the DFT code, with the same PAW files. A threshold shift is the vacuum step of a blank, which is the same stack with a layer of HfO₂, less this stack's.", "check_against_measurements": "This method missed its check: for six elements, differences between mean shifts were 0.32 V off, where 0.25 was allowed and predicting no change gives 0.44. That supports a large change's direction, and not its size. The other quantities are unchecked. Measured with Al alone, in other stacks: +40 mV for each 10¹⁴/cm² (Suarez-Segovia et al., IEEE Electron Device Letters), and +0.12 V for 0.56 nm of its oxide (Zheng et al., IEEE Transactions on Electron Devices, 2022).", "limits": "There is no silicon channel, gate metal or fixed charge, and the layer was put at the interface by hand. The potentials have no explicit long-range electrostatics. PET-MAD's energies favour large dipoles more than r²SCAN's do, so it probably exaggerates differences between layers. The slab's free faces can set its gap. The melt's height is fixed by an assumed volume for each oxide, which the added thickness mostly repeats.", "note": "This is one small glass. Its step scatters from glass to glass by 0.6 to 1.2 V, depending on the layer, so only the mean of many is a prediction. A state's shares are as the DFT code divides it among the atoms, and another division would give other shares.", "zero_of_the_shifts": "The blank only adds HfO₂ to HfO₂, which should shift nothing, yet its vacuum step lies 0.26 ± 0.05 V from that of the stack with no layer, for an unknown cause. So the zero of these shifts is unsure by about that much, and those from the blank were mostly more negative than the measured ones.", "threshold_shift_of_all_cells_V": {"mean": 0.101, "standard_error": 0.066, "cells": 125, "mean_from_the_stack_with_no_layer": 0.368}, "r2SCAN": {"vacuum_step_hafnia_less_silica_eV": -1.491, "slab_gap_eV": 3.544, "highest_filled_state_shares": {"O": 0.94, "Si": 0.0, "Hf": 0.05, "Al": 0.0, "Ta": 0.0}, "lowest_empty_state_shares": {"O": 0.37, "Si": 0.0, "Hf": 0.06, "Al": 0.01, "Ta": 0.56}, "threshold_shift_V": 0.388, "largest_force_left_eV_per_angstrom": 0.104, "dopants": {"Al": {"effective_coordination_number": 4.61, "oxygen_bond_angstrom": 1.815, "share_of_its_oxygens_on_Si": 0.22, "share_of_its_oxygens_on_Hf": 0.67}, "Ta": {"effective_coordination_number": 4.45, "oxygen_bond_angstrom": 1.909, "share_of_its_oxygens_on_Si": 0.11, "share_of_its_oxygens_on_Hf": 0.72}}, "Si_O_Si_bridges": 44, "oxygens_on_one_Si": 8, "O_O_bonds": 0}, "structure_from_the_learned_potentials": {"cell_angstrom": [10.5, 10.5, 29.0], "elements": "O Si O Si O O Si Si O Si O Si O O O O Si O O O O Si Si O O O Si O O O O O Si O O O O Si O O O O Si O O Si Si Si O O O Si O O Si O O O O O O Si Si O O O O O Si Si Si Si O O O O O Hf O Hf O Hf O O O O Hf O O O Hf O O O Hf Hf O O O O O Hf O O O Hf O O O O O Hf Hf Hf Hf Hf Hf O O Hf O O O O Hf Hf O Hf O O Hf O Hf O O O O Hf Hf Hf O O O O O Al O O O Ta O O Al O Al Ta O O Ta O Al O O O O O Ta O", "tags": "110001111000001110101000011001101010100010010100000011001001111111111100121211121111221212211211111221221222122112122122212212122222111122121211111111111111111111111111", "positions_angstrom": [[10.229, 8.761, 12.202], [6.911, 2.342, 11.157], [5.775, 4.204, 5.469], [0.482, 7.724, 6.113], [7.397, 4.171, 7.479], [2.972, 3.62, 9.848], [5.362, 10.45, 10.707], [4.372, 8.037, 11.689], [6.68, 3.52, 12.234], [7.151, 4.893, 6.032], [1.87, 5.605, 8.348], [2.647, 4.184, 8.358], [4.549, 8.046, 6.37], [10.038, 4.964, 7.344], [6.978, 2.665, 9.57], [6.77, 5.267, 10.461], [6.414, 6.633, 9.706], [0.224, 9.252, 5.568], [7.704, 7.606, 9.529], [6.677, 8.81, 7.483], [5.637, 1.38, 11.352], [1.114, 0.074, 6.021], [10.056, 5.0, 5.713], [2.691, 8.866, 8.274], [0.391, 0.531, 7.389], [1.802, 5.191, 11.475], [3.01, 4.092, 11.406], [0.072, 7.45, 7.688], [1.223, 1.496, 5.24], [10.25, 5.777, 9.859], [0.18, 0.983, 12.116], [8.544, 4.627, 5.208], [2.77, 9.38, 9.783], [0.797, 4.043, 5.232], [1.232, 7.424, 14.101], [3.434, 2.932, 5.524], [6.685, 10.032, 9.829], [5.918, 7.465, 7.002], [4.088, 4.281, 7.623], [10.306, 6.548, 5.23], [3.973, 7.266, 13.039], [8.363, 1.619, 7.574], [0.286, 5.98, 8.368], [10.282, 3.45, 11.165], [2.669, 10.062, 6.074], [6.084, 4.978, 11.928], [9.507, 0.617, 8.196], [7.537, 9.067, 8.829], [5.611, 6.534, 8.294], [2.092, 7.518, 6.061], [8.942, 9.605, 8.301], [4.738, 3.371, 6.426], [8.301, 1.685, 11.608], [9.906, 1.297, 9.609], [7.131, 2.637, 7.964], [1.788, 3.089, 7.486], [9.971, 5.793, 12.44], [5.706, 2.26, 7.197], [6.842, 6.506, 6.064], [6.623, 6.003, 13.087], [4.021, 10.428, 9.793], [9.815, 1.9, 11.095], [7.238, 6.988, 14.247], [5.456, 7.273, 10.822], [4.452, 4.798, 11.798], [3.055, 8.127, 10.776], [5.024, 9.483, 11.968], [1.43, 9.986, 10.452], [0.751, 9.966, 11.942], [0.185, 5.036, 11.247], [1.808, 2.898, 5.848], [3.081, 8.616, 6.708], [0.019, 8.873, 15.818], [1.978, 8.917, 23.788], [6.666, 8.483, 14.178], [5.478, 8.915, 23.784], [7.584, 7.898, 18.335], [0.49, 6.301, 19.642], [1.745, 7.856, 20.036], [3.729, 2.518, 23.35], [4.134, 2.395, 14.844], [3.583, 1.31, 19.521], [8.415, 2.553, 19.156], [5.498, 8.839, 16.653], [3.731, 3.987, 21.959], [7.23, 3.986, 21.968], [5.824, 5.104, 16.798], [1.987, 6.474, 23.732], [5.224, 6.561, 18.073], [0.228, 3.99, 21.971], [7.228, 2.513, 23.354], [5.639, 7.963, 20.166], [5.383, 0.166, 20.141], [8.978, 6.473, 23.739], [6.945, 6.414, 19.647], [3.764, 6.926, 19.708], [6.156, 0.693, 15.334], [7.223, 4.851, 18.292], [2.236, 5.244, 20.08], [1.982, 3.666, 23.78], [7.232, 1.261, 21.768], [0.589, 9.478, 19.412], [3.737, 6.515, 21.773], [0.221, 1.264, 21.773], [2.123, 2.329, 18.541], [5.481, 5.104, 22.256], [0.226, 9.236, 21.974], [7.231, 6.514, 21.777], [9.006, 5.5, 19.958], [3.727, 9.235, 21.967], [8.976, 3.664, 23.788], [8.884, 0.72, 17.95], [2.457, 4.328, 17.93], [3.73, 7.766, 23.36], [2.348, 2.813, 14.399], [0.228, 7.769, 23.367], [8.978, 5.105, 22.264], [2.089, 0.04, 20.149], [5.48, 1.221, 23.72], [7.229, 7.766, 23.364], [3.727, 1.26, 21.768], [6.894, 0.637, 18.282], [7.231, 9.233, 21.969], [5.48, 6.471, 23.733], [8.981, 7.689, 16.76], [0.227, 2.517, 23.358], [4.975, 2.752, 19.715], [5.479, 10.349, 22.251], [0.23, 6.516, 21.782], [8.976, 8.916, 23.792], [1.977, 10.352, 22.256], [5.476, 3.663, 23.78], [5.847, 9.234, 18.626], [3.845, 8.666, 18.509], [1.814, 9.891, 13.215], [1.629, 3.396, 16.275], [1.977, 1.225, 23.724], [8.977, 10.353, 22.257], [6.658, 1.882, 19.879], [1.982, 5.106, 22.258], [9.776, 2.453, 17.119], [8.975, 1.222, 23.731], [0.445, 0.232, 17.816], [5.321, 5.397, 20.241], [6.63, 3.207, 16.428], [6.655, 9.556, 15.546], [8.205, 9.707, 16.529], [2.639, 2.89, 12.429], [10.31, 7.801, 18.351], [5.242, 1.956, 16.296], [9.271, 5.645, 16.924], [4.338, 0.952, 17.647], [1.059, 1.834, 17.098], [0.397, 4.517, 18.549], [4.086, 7.685, 16.979], [2.935, 6.603, 14.412], [9.241, 10.281, 19.78], [2.699, 6.342, 17.845], [1.518, 9.512, 15.056], [4.237, 3.848, 17.156], [10.162, 7.321, 13.206], [2.923, 8.442, 15.715], [4.292, 6.336, 15.708], [1.592, 0.94, 15.492], [2.489, 4.849, 14.239], [6.999, 6.347, 15.723], [9.097, 4.16, 18.061], [8.872, 7.238, 14.423]]}, "structure_after_r2SCAN": {"cell_angstrom": [10.5, 10.5, 29.0], "elements": "O Si O Si O O Si Si O Si O Si O O O O Si O O O O Si Si O O O Si O O O O O Si O O O O Si O O O O Si O O Si Si Si O O O Si O O Si O O O O O O Si Si O O O O O Si Si Si Si O O O O O Hf O Hf O Hf O O O O Hf O O O Hf O O O Hf Hf O O O O O Hf O O O Hf O O O O O Hf Hf Hf Hf Hf Hf O O Hf O O O O Hf Hf O Hf O O Hf O Hf O O O O Hf Hf Hf O O O O O Al O O O Ta O O Al O Al Ta O O Ta O Al O O O O O Ta O", "tags": "110001111000001110101000011001101010100010010100000011001001111111111100121211121111221212211211111221221222122112122122212212122222111122121211111111111111111111111111", "positions_angstrom": [[10.193, 8.766, 12.176], [6.913, 2.307, 11.15], [5.775, 4.204, 5.469], [0.482, 7.724, 6.113], [7.397, 4.171, 7.479], [2.958, 3.603, 9.835], [5.351, 10.428, 10.714], [4.352, 8.015, 11.681], [6.688, 3.494, 12.213], [7.151, 4.893, 6.032], [1.87, 5.605, 8.348], [2.647, 4.184, 8.358], [4.549, 8.046, 6.37], [10.038, 4.964, 7.344], [6.982, 2.654, 9.568], [6.755, 5.26, 10.454], [6.412, 6.633, 9.706], [0.224, 9.252, 5.568], [7.704, 7.6, 9.523], [6.677, 8.81, 7.483], [5.63, 1.361, 11.348], [1.114, 0.074, 6.021], [10.056, 5.0, 5.713], [2.691, 8.866, 8.274], [0.391, 0.531, 7.389], [1.786, 5.165, 11.476], [2.988, 4.057, 11.393], [0.072, 7.45, 7.688], [1.223, 1.496, 5.24], [10.244, 5.762, 9.85], [0.185, 0.977, 12.115], [8.544, 4.627, 5.208], [2.761, 9.376, 9.781], [0.797, 4.043, 5.232], [1.215, 7.386, 14.029], [3.434, 2.932, 5.524], [6.677, 10.014, 9.838], [5.918, 7.465, 7.002], [4.088, 4.281, 7.623], [10.306, 6.548, 5.23], [3.951, 7.199, 13.002], [8.363, 1.619, 7.574], [0.286, 5.98, 8.368], [10.262, 3.434, 11.158], [2.669, 10.062, 6.074], [6.064, 4.936, 11.909], [9.507, 0.617, 8.196], [7.537, 9.067, 8.829], [5.611, 6.534, 8.294], [2.092, 7.518, 6.061], [8.942, 9.605, 8.301], [4.738, 3.371, 6.426], [8.298, 1.643, 11.606], [9.908, 1.286, 9.609], [7.131, 2.637, 7.964], [1.788, 3.089, 7.486], [9.93, 5.779, 12.407], [5.706, 2.26, 7.197], [6.842, 6.506, 6.064], [6.585, 5.943, 13.086], [4.014, 10.418, 9.798], [9.808, 1.884, 11.094], [7.213, 6.96, 14.199], [5.449, 7.272, 10.815], [4.435, 4.75, 11.781], [3.041, 8.113, 10.762], [4.992, 9.464, 11.972], [1.414, 9.974, 10.438], [0.743, 9.953, 11.928], [0.17, 5.016, 11.235], [1.808, 2.898, 5.848], [3.081, 8.616, 6.708], [-0.02, 8.781, 15.765], [1.935, 8.77, 23.696], [6.628, 8.442, 14.083], [5.436, 8.768, 23.692], [7.549, 7.782, 18.274], [0.454, 6.173, 19.555], [1.712, 7.722, 19.953], [3.686, 2.37, 23.258], [4.057, 2.29, 14.775], [3.549, 1.156, 19.43], [8.354, 2.435, 19.043], [5.468, 8.746, 16.566], [3.688, 3.84, 21.868], [7.188, 3.839, 21.876], [5.812, 5.023, 16.695], [1.944, 6.327, 23.641], [5.204, 6.464, 17.992], [0.185, 3.843, 21.88], [7.185, 2.366, 23.263], [5.595, 7.84, 20.092], [5.347, 0.034, 20.051], [8.935, 6.326, 23.648], [6.895, 6.288, 19.568], [3.722, 6.82, 19.63], [6.113, 0.618, 15.252], [7.189, 4.749, 18.189], [2.201, 5.114, 19.988], [1.939, 3.519, 23.688], [7.19, 1.114, 21.677], [0.53, 9.352, 19.343], [3.694, 6.368, 21.682], [0.178, 1.117, 21.682], [2.096, 2.21, 18.471], [5.438, 4.957, 22.164], [0.183, 9.088, 21.883], [7.188, 6.366, 21.686], [8.967, 5.351, 19.864], [3.684, 9.088, 21.876], [8.934, 3.517, 23.696], [8.846, 0.615, 17.871], [2.442, 4.206, 17.865], [3.687, 7.619, 23.269], [2.27, 2.694, 14.336], [0.185, 7.622, 23.276], [8.936, 4.958, 22.172], [2.047, -0.098, 20.06], [5.437, 1.074, 23.628], [7.186, 7.618, 23.272], [3.684, 1.113, 21.677], [6.857, 0.516, 18.198], [7.188, 9.086, 21.878], [5.437, 6.324, 23.642], [8.91, 7.569, 16.689], [0.184, 2.37, 23.266], [4.932, 2.611, 19.647], [5.437, 10.202, 22.159], [0.188, 6.369, 21.691], [8.934, 8.769, 23.7], [1.934, 10.205, 22.165], [5.433, 3.516, 23.689], [5.829, 9.106, 18.54], [3.818, 8.56, 18.43], [1.807, 9.853, 13.188], [1.605, 3.291, 16.216], [1.934, 1.078, 23.633], [8.934, 10.206, 22.166], [6.617, 1.752, 19.797], [1.939, 4.959, 22.166], [9.75, 2.341, 17.033], [8.932, 1.075, 23.639], [0.408, 0.122, 17.765], [5.281, 5.263, 20.145], [6.597, 3.153, 16.258], [6.617, 9.487, 15.469], [8.164, 9.598, 16.45], [2.609, 2.837, 12.383], [10.245, 7.674, 18.291], [5.201, 1.887, 16.208], [9.244, 5.51, 16.806], [4.31, 0.856, 17.55], [1.025, 1.728, 17.036], [0.369, 4.406, 18.453], [4.071, 7.576, 16.904], [2.902, 6.513, 14.359], [9.181, 10.158, 19.71], [2.683, 6.218, 17.75], [1.489, 9.4, 15.021], [4.234, 3.758, 17.082], [10.139, 7.309, 13.152], [2.883, 8.318, 15.681], [4.303, 6.248, 15.614], [1.55, 0.836, 15.458], [2.467, 4.756, 14.212], [7.016, 6.379, 15.715], [9.068, 4.053, 17.966], [8.845, 7.206, 14.356]]}, "run_times": ["melt and quench of 2 cells with the learned potential PET-MAD, 64 runs (168 atoms): 2,241 to 5,120 s each on 4 vCPUs (AMD EPYC, Intel Xeon).", "r²SCAN relaxation, 128 runs (168 atoms): 85 to 1,260 s each on 16 vCPUs (AMD EPYC, Intel Xeon).", "HSE06 single point, 3 runs (168 atoms): 426 to 1,190 s each on 16 vCPUs (AMD EPYC, Intel Xeon)."]}